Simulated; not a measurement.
{"formula": "Mg5Ag5Ga2", "space_group": "C2/m", "property": "relaxed structure and formation energy", "method": {"name": "r²SCAN", "program": "dft", "known_error": "On alloys and other crystals with few anions or none in our tests, it missed measured formation enthalpies by 0.05 eV per atom and volumes by 1.5% on average. Its competing phases and elements may have used any of our builds. Put on one zero, their energies agreed within 0.13 meV per atom in nine of ten, but about one magnetic run in fifty ended in another state."}, "notes": ["DFT took every step of the relaxation. No distortion of lower symmetry was looked for, except any that an order of spins or orbitals brings, so the crystal may be unstable against one.", "The hull is built from a list of measured and predicted phases of these elements, in the same method. Most of those were relaxed by a learned potential and then loosely by DFT, which in a few left the potential's cell as it was.", "In our tests the cohesive energies of 22 transition metals missed by 0.4 eV per atom on average, and a compound carries its elements' errors in proportion.", "The states at the Fermi level are averaged over about 0.1 eV.", "A label such as Mg1 counts that element's sites, in the structure's order.", "The formation energy is relative to hcp Mg, fcc Ag and α-Ga.", "Our list of phases has no other structure of this formula, so none was compared."], "values": {"formation_energy_eV_per_atom": -0.14, "energy_above_hull_meV_per_atom": 44, "cohesive_energy_eV_per_atom": 2.52, "band_gap_eV": 0.0, "states_at_fermi_level_per_eV_per_atom": 0.27, "unenhanced_sommerfeld_coefficient_mJ_per_K2_per_mol_of_atoms": 0.63, "density_g_per_cm3": 6.17, "volume_Å3_per_atom": 17.96, "magnetic_order": "none", "dimensions_of_bonding": 3, "is_polar": false, "nearest_neighbours_Å": {"Ga–Ga": 2.76, "Mg–Ag": 2.81}, "neighbours": {"Mg1": "6 Ag (4 at 2.88 and 2 at 2.94 Å), 4 Ga at 2.93 Å and 2 Mg at 3.40 Å", "Mg2": "6 Ag (2 at 2.83, 2 at 2.87 and 2 at 2.91 Å), 3 Ga (1 at 2.85 and 2 at 2.92 Å) and 3 Mg (1 at 3.09, 1 at 3.14 and 1 at 3.40 Å)", "Mg3": "8 Ag at 2.81 to 3.26 Å and 4 Mg (2 at 3.00, 1 at 3.09 and 1 at 3.14 Å)", "Ag1": "8 Mg (4 at 2.81 and 4 at 2.87 Å) and 4 Ag at 3.16 Å", "Ag2": "6 Mg at 2.85 to 3.18 Å, 2 Ga at 2.87 Å and 3 Ag (2 at 2.88 and 1 at 3.16 Å)", "Ag3": "7 Mg (6 at 2.83 to 2.88 and 1 at 3.26 Å), 3 Ag (2 at 2.88 and 1 at 3.16 Å) and 1 Ga at 3.01 Å", "Ga": "2 Ga at 2.76 Å, 5 Mg (1 at 2.85, 2 at 2.92 and 2 at 2.93 Å) and 3 Ag (2 at 2.87 and 1 at 3.01 Å)"}, "lowest_mixture_of_other_formulas": [{"formula": "MgAg", "space_group": "Pm-3m", "share_of_atoms": 0.5, "formation_energy_eV_per_atom": -0.211, "structure_is_from": "the Materials Project"}, {"formula": "MgAgGa", "space_group": "P-62m", "share_of_atoms": 0.5, "formation_energy_eV_per_atom": -0.156, "structure_is_by_analogy": true}], "energy_above_that_mixture_meV_per_atom": 44}, "structure": {"cell": {"a": 13.488, "b": 3.58, "c": 10.326, "beta": 120.18}, "sites": [["Mg", "2a", 0, 0, 0], ["Mg", "4i", 0.0943, 0, 0.7506], ["Mg", "4i", 0.1603, 0, 0.499], ["Ag", "2d", 0, 0.5, 0.5], ["Ag", "4i", 0.237, 0, 0.2535], ["Ag", "4i", 0.4317, 0, 0.7512], ["Ga", "4i", 0.3251, 0, 0.9928]], "relaxed_in": "r²SCAN", "before_relaxation": {"source": "a calculated one from the Alexandria database", "space_group": "C2/m", "cell": {"a": 13.043, "b": 3.877, "c": 9.945, "beta": 118.51}, "sites": [["Mg", "2a", 0, 0, 0], ["Mg", "4i", 0.0913, 0, 0.7521], ["Mg", "4i", 0.1616, 0, 0.498], ["Ag", "2d", 0, 0.5, 0.5], ["Ag", "4i", 0.244, 0, 0.2551], ["Ag", "4i", 0.4274, 0, 0.7529], ["Ga", "4i", 0.3261, 0, 0.9962]]}}, "notes_on_the_results": {"notes": ["No lower state came from starting with parallel spins."]}, "run_times": {"relaxation_and_ground_state": ["The learned potential PET-MAD, first guess at the structure, which DFT may not use (12 atoms): 12 s on 4 vCPUs (Intel Xeon).", "r²SCAN single point, 4 runs (12 atoms): from 10 s (144 k-points, light settings) to 16 s (48 k-points, spin-polarised) on 4 vCPUs, summing to 48 s.", "r²SCAN single point, 6 runs (12 atoms): from 7 s (144 k-points, spin-polarised, light settings) to 16 s (400 k-points) on 16 vCPUs (AMD EPYC), summing to 63 s.", "r²SCAN relaxation, 5 runs (12 atoms): from 9 s (81 k-points, 5 steps) to 43 s (400 k-points, 7 steps) on 16 vCPUs, summing to 2.4 min.", "r²SCAN single point with band energies (12 atoms, 225 k-points, bands at 264 k-points): 13 s on 16 vCPUs (AMD EPYC).", "Together these used 62 vCPU-minutes."]}}